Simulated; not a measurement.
{"formula": "Sr6Ru3O14", "space_group": "P3", "property": "piezoelectric response", "method": {"name": "PBEsol+U (U = 3.5 eV on Ru), from the Berry phases and stresses of strained cells, the Born charges and the vibrations at Γ, at 0 K, in its magnetic order and averaged over that order's domains", "program": "dft", "known_error": "In our tests of r²SCAN on three crystals like wurtzite, d₃₃ was 2 to 20% from the measured one, and a soft crystal's coefficients, or those whose electrons' and atoms' parts largely cancel, can be much further off; none of those tests was on a magnet or was in PBEsol+U."}, "notes": ["The coefficients are the independent ones of one structural domain, in Voigt's notation, with x along a and y in the plane of a and b. e is for a held strain, and d for a free crystal. Both change sign in the inverted crystal.", "The remaining notes are on the crystal's structure and ground state.", "r²SCAN can choose the wrong magnetic order, or give one to a crystal that really has none."], "caution": "The crystal's structure or ground state is in some doubt; see the notes after the results.", "values": {"largest_longitudinal_e_C_per_m2": 0.94, "largest_longitudinal_d_pC_per_N": 48.8, "largest_shear_d_pC_per_N": 52.6, "size_of_hydrostatic_d_pC_per_N": 12.5, "largest_longitudinal_g_mV_m_per_N": 268, "largest_thickness_coupling_k2_percent": 11.4, "largest_shear_thickness_coupling_k2_percent": 15.0, "largest_clamped_film_e31f_C_per_m2": 1.06, "largest_harvesting_figure_GPa": 7.6, "e_C_per_m2": {"e11": 0.0, "e14": -0.06, "e15": 0.0, "e22": -0.11, "e31": -0.17, "e33": 0.94}, "d_pC_per_N": {"d11": 0.0, "d14": -1.2, "d15": -0.4, "d22": -1.7, "d31": -18.1, "d33": 48.8}, "elastic_constants_GPa": {"C11": 95.7, "C12": 32.7, "C13": 44.3, "C33": 52.1, "C44": 38.6, "C14": 3.3, "C15": 3.6}}, "structure": {"cell": {"a": 8.83, "c": 5.289}, "sites": [["Sr", "3d", 0.0058, 0.4467, 0], ["Sr", "3d", 0.2982, 0.2111, 0.4626], ["Ru", "1a", 0, 0, 0.0145], ["Ru", "1b", "1/3", "2/3", 0.5598], ["Ru", "1c", "2/3", "1/3", 0.6524], ["O", "1a", 0, 0, 0.6785], ["O", "1b", "1/3", "2/3", 0.224], ["O", "3d", 0.0636, 0.2077, 0.1753], ["O", "3d", 0.2004, 0.743, 0.7002], ["O", "3d", 0.4549, 0.2598, 0.8645], ["O", "3d", 0.5258, 0.1204, 0.4465]], "relaxed_in": "r²SCAN", "starting_structure": "a calculated one from the Alexandria database"}, "ground_state": {"method": "r²SCAN", "program": "dft", "energy_above_hull_meV_per_atom": 99, "magnetic_order": "ferrimagnetic", "kind_of_order_is_decided_in_this_method": false}, "notes_on_the_results": {"notes": ["In r²SCAN the gap is under 0.3 eV, so the crystal was relaxed again in PBEsol+U, with a U of 3.5 eV on Ru. These results are for that crystal, and the structure that is given is the one from which it began. The new cell is 1.8% smaller, and its gap on the k-mesh is 0.36 eV. Part of any difference from a crystal whose values are in another functional is then the functional's.", "The longitudinal e is largest in size along c, at +0.94 C/m². Of that, +0.24 comes from the electrons with the atoms held, and +0.70 from the atoms' shifts, to which the vibration at 101 cm⁻¹ (47% Sr, 37% Ru and 17% O, by kinetic energy) gives +0.41.", "A plate's most nearly longitudinal thickness vibration has a coupling k² of up to 11.4%, with the plate's normal along c. Along it, the static permittivity with the cell held is 14.8, and the stiffness against stretching is 52 GPa. A shear thickness vibration's k² is up to 15.0%, with the normal along (x, y, z) = (0.00, 0.55, 0.84). Its motion is along (x, y, z) = (−0.07, −0.70, 0.71), with an e of 0.54 C/m² in size and a stiffness at zero field of 13.3 GPa. The static permittivity along that normal is 14.2.", "In a film that its substrate holds in the plane, the transverse coefficient e₃₁,f, which is the charge on its faces for a stretch in the plane, is up to 1.06 C/m² in size, with the film's normal along (x, y, z) = (0.36, 0.14, 0.92). With that normal, e₃₁,f is −1.06 C/m² for a stretch along (x, y, z) = (−0.40, 0.92, 0.02), against −0.64 for one across that. Of the −1.06, −0.29 comes from the electrons with the atoms held, and −0.77 from the atoms' shifts. The harvesting figure e₃₁,f²/ε is up to 7.6 GPa, with the normal along (x, y, z) = (0.36, 0.14, 0.92), where the film's relative permittivity is 16.9.", "In size, the largest longitudinal d is 48.8 pC/N, along c. The largest voltage coefficient g of a plate with electrodes on its faces, which is d over the free crystal's permittivity, both along its normal, is 268 mV m/N, along c. The largest shear coefficient of any cut is 52.6 pC/N in size, with the field along (x, y, z) = (0.00, 0.58, 0.81), and the shear in a plane that contains the field. The hydrostatic coefficient, which is the polarisation that an equal pressure on all sides gives, is 12.5 pC/N in size. For a field along the polar axis, in whichever sense gives the larger result, the least of the three principal strain coefficients is −19.4 pC/N.", "The remaining notes are on the crystal's structure and ground state.", "The magnetic order is undecided, since the lowest states are too close to rank with confidence.", "A distortion to a lower symmetry strains the crystal by up to 0.4% and shifts atoms by up to 0.08 Å, which is averaged out in the structure that is given.", "Without a U, the gap in r²SCAN of a compound with moments on an open d shell can be several times too narrow.", "The ground state leaves out spin–orbit coupling, which is strong on Ru, and can change or remove the moments, and with them the order and any gap."]}, "run_times": {"this_property": ["PBEsol+U single point, 10 runs (spin-polarised): from 41 s (46 atoms, 3×3×3 k-mesh) to 3.5 min (46 atoms, 96 k-points) on 16 vCPUs (AMD EPYC), summing to 14 min.", "PBEsol+U search for the lowest filling of the orbitals (46 atoms, 8 k-points, spin-polarised, light settings): 2.9 min on 16 vCPUs (AMD EPYC).", "PBEsol+U relaxation (46 atoms, 36 k-points, spin-polarised, 9 steps): 3.7 min on 16 vCPUs (AMD EPYC).", "PBEsol+U single point with band energies, 2 runs (23 atoms, 140 k-points, spin-polarised): 76 s (bands at 198 k-points) and 76 s (bands at 53 k-points) on 16 vCPUs (AMD EPYC).", "PBEsol+U DFPT Γ-point phonons, permittivity and Born charges with their ground state (23 atoms, 140 k-points, further k-points of its own for the field's response, spin-polarised): 48 min on 16 vCPUs (AMD EPYC).", "PBEsol+U single point with Berry-phase polarisation, 13 runs (23 atoms, 324 k-points, spin-polarised): 97 s to 2.2 min each on 16 vCPUs (AMD EPYC), summing to 25 min.", "Together these used 26 vCPU-hours."]}}